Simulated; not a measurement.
{"formula": "CuGaSeS", "space_group": "I2_12_12_1", "property": "point defect", "of": {"defect": "F on S's site"}, "method": {"name": "HSE06 supercell at one k-point, with the atoms held where r²SCAN left them after a search in PBEsol, and corrected for its size", "program": "VASP 6.6.1, with our DFT code for the band gap and the permittivities, and pydefect 0.10.1 for the correction", "known_error": "Twenty donors' levels were 0.13 eV from measured ones on average, but the eight deeper than 0.1 eV were 0.3 off and the worst 1.2."}, "notes": ["Charges from +1 to −1 were calculated, in a supercell of 48 atoms whose images lie 10.2 Å apart. There, at one mean-value k-point, away from Γ, VASP relaxed eleven defect structures with PBEsol, and then, with r²SCAN, the best at each charge that the defect held. A relaxation stops, often at its first step in the second functional, once it is predicted to gain under 4 meV more in the first or 8 meV in the second, and that gain is counted. One that runs out of steps may have up to 50 meV left. The size correction (after Kumagai and Oba) uses a static permittivity of 10.4 to 11.2 by axis.", "Only the nearest neighbours are listed, so longer bonds may be left out.", "The remaining notes are on the crystal's structure and ground state.", "r²SCAN puts Cu's and Ag's filled d levels too high, so such a compound's gap is typically 0.6 to 1.1 eV too narrow, and can close."], "structure": {"cell": {"a": 5.437, "b": 5.477, "c": 10.821}, "sites": [["Cu", "4c", 0, 0.25, 0.1101], ["Ga", "4c", 0, 0.25, 0.6216], ["Se", "4a", 0.7593, 0, 0.25], ["S", "4b", 0.25, 0.9949, 0]], "relaxed_in": "r²SCAN", "starting_structure": "a calculated one from the Materials Project"}, "values": {"host_band_gap_eV": 1.74, "stable_charges": [1, -1], "transition_levels": [{"charges": "+1/-1", "above_valence_band_eV": 1.25, "below_conduction_band_eV": 0.49}]}, "ground_state": {"method": "r²SCAN", "program": "our DFT code", "energy_above_hull_meV_per_atom": 8, "magnetic_order": "none"}, "notes_on_the_results": {"notes": ["VASP then ran HSE06 on three of the defect's structures and on the perfect cell, with the atoms held. Those are the states that were stable in r²SCAN or might become so, and the hybrid hasn't tested any other charge. The valence-band top is the perfect cell's highest level, moved by r²SCAN's step from its k-point to the true top, and the gap of 1.7 eV is HSE06's by our DFT code.", "As the Fermi level rises through the gap, the defect's charge goes from +1 to −1. (+1/−1) lies 1.25 eV above the valence-band top and 0.49 eV below the conduction-band bottom. It takes more than one electron at once (negative U), and there the charge 0 lies 0.36 eV higher.", "Counting from the valence-band top, the study from r²SCAN's energies, in the same gap, has (+1/−1) at 1.21 eV.", "At a charge of +1, it has 2 Ga at 1.99 Å, where S had 2 Cu at 2.28 Å and 2 Ga at 2.32 Å (of which 2 Cu are now 3.42 to 3.55 Å away), and lies 0.8 Å off the site. At a charge of −1, it has 1 Ga at 1.85 Å and 1 Cu at 2.35 Å, where S had 2 Cu at 2.28 Å and 2 Ga at 2.32 Å (of which 1 Cu is now 3.12 Å away and 1 Ga is now 2.59 Å away), and lies 1.1 Å off the site, and one Ga atom has moved 0.9 Å towards the defect's site."]}, "run_times": {"this_property": ["Our DFT code, r²SCAN single point (8 atoms, 72 k-points): 7 s on 4 vCPUs (Intel Xeon 6975P-C).", "Our DFT code, HSE06 single point with band energies (8 atoms, 5×5×5 k-mesh, bands at 1 k-point): 80 s on 16 vCPUs (AMD EPYC).", "Our DFT code, r²SCAN single point with band energies (8 atoms, 128 k-points, bands at 4 k-points): 19 s on 4 vCPUs (AMD EPYC).", "Our DFT code, r²SCAN DFPT Γ-point phonons, permittivity and Born charges with their ground state (8 atoms, 128 k-points, 10×10×10 k-mesh for the density and further k-points of its own for the field's response): 81 s on 16 vCPUs (AMD EPYC).", "pydefect, finite-size charge corrections, 13 runs: 2 to 4 s each on 4 vCPUs, summing to 35 s.", "Its runs, timed or not, include those on the perfect crystal, and the semilocal search for the defect's structures."]}}